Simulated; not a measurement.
{"formula": "Pt", "space_group": "Fm-3m", "property": "sound speeds, the Debye temperature, and rough estimates of the thermal conductivity", "method": {"name": "Christoffel's equation for sound, starting from the crystal as relaxed in OFR2", "program": "VASP 6.6.1", "run_in": "OFR2", "by_quantity": ["Debye temperature, longitudinal speed of sound, transverse speed of sound: OFR2, from the elastic constants"], "in_general": "The elastic constants, from strained cells in the ground state's own method, give the speeds and the Debye temperature. Cahill's model gives the conductivity of a glass, and Slack's formula a rough one for the crystal, with no scattering calculated and the anharmonicity guessed from Poisson's ratio. In our test on 51 measured crystals, with r²SCAN's elastic constants, Slack's was typically off by a factor of 2.6, either way. The ground state's own program gives the stresses. Our own scripts fit the elastic constants to them, and apply the published formulas."}, "values": {"longitudinal_sound_speed_of_a_polycrystal_in_km/s": 4.07, "shear_sound_speed_of_a_polycrystal_in_km/s": 1.6, "Debye_mean_of_the_sound_speeds_in_km/s": 1.81, "highest_sound_speed_in_any_direction_in_km/s": 4.12, "lowest_sound_speed_in_any_direction_in_km/s": 1.47, "acoustic_impedance_of_a_polycrystal_in_MRayl": 87.2, "Debye_temperature_from_the_elastic_constants_in_K": 218, "least_lattice_thermal_conductivity_at_300_K_by_Cahill's_model_in_W/(m_K)": 0.62, "lattice_thermal_conductivity_at_300_K_by_Slack's_formula_in_W/(m_K)": null}, "structure": {"cell": {"a": 3.923}, "sites": [["Pt", "4a", 0, 0, 0]], "relaxed_in": "OFR2", "starting_structure": "a measured one from the Crystallography Open Database"}, "notes_on_the_results": {"notes": ["Sound, from the elastic constants by VASP's OFR2: in a polycrystal 4.07 km/s lengthwise and 1.60 in shear, from a bulk modulus of 282 GPa, a shear modulus of 54.9 GPa and a density of 21.45 g/cm³. Its acoustic impedance is 87.2 MRayl.", "The three waves' speeds in km/s are 4.00, 1.69 and 1.69 along a. Over all directions they range from 1.47 to 4.12.", "Debye temperature: 218 K, from a mean speed of 1.81 km/s, which is over the single crystal's directions and weights the slowest waves most.", "Cahill's model gives 0.62 W/(m K) at 300 K for the conductivity that its lattice would have as a glass, which is roughly the least that it could have.", "In OFR2 it is a metal, whose electrons carry and scatter heat, so Slack's estimate is left out."]}, "run_times": {"this_calculation": ["The learned potential PET-OMat, finite-difference Hessian to precondition DFT's relaxation, 2 runs (1 atom): 1 s each on 4 vCPUs (Intel Xeon).", "VASP, OFR2 relaxation in a fixed cell for the elastic constants, 2 runs (1 atom, 29×29×29 k-mesh, 1 step): 3.0 to 3.3 min each on 16 vCPUs (AMD EPYC).", "Together these used 1.7 vCPU-hours."]}}